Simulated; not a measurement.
{"formula": "V2Mn3Si", "space_group": "Cmmm", "property": "optical response and colour of a metal", "method": {"name": "r²SCAN", "program": "dft", "known_error": "In our tests on 21 metals, its reflectance near 633 nm missed the measured one by 4 percentage points in the median, but by 19 to 28 in copper, TiN and AuAl₂, and in an earlier test by 38 in VN."}, "notes": ["The spectrum is that of independent particles, without local fields or spin–orbit coupling. The free electrons' damping isn't calculated, but taken as 0.1 eV. The transitions between bands are smeared by 0.1 eV, and their lifetimes, which would smooth peaks and dips, are left out.", "A reflectance is a flat surface's at normal incidence, and the colour is that of its mirror reflection in daylight. They and ε are means over polarisations. The film is free-standing and has that mean ε, and the sunlight is AM1.5G. The sphere is far smaller than the wavelength, and a value for a range is a mean over photon energy. The dip is the lowest clear local minimum from 390 to 750 nm, and its place is only rough.", "These are the figures of the magnetic order that is given, and can change much with that order. The plasma energy and colour can be far off if the moments are false.", "The lowest plasmon is taken as the first energy at which ε₁ rises through zero with an ε₂ under 2, or under 5 if that zero is sharp. The strongest peak of energy loss can lie far higher. Over 8 eV ε₁ often grazes zero, so the plasmon can be many eV wide, and another zero could have counted. Its energy hasn't been tested against measurement.", "The remaining notes are on the crystal's structure and ground state.", "r²SCAN can give a metal moments that are too large, or that the real one lacks, and can choose the wrong order.", "r²SCAN's large moments on V or Mn made several metals' volumes over 5% too large in our tests."], "structure": {"cell": {"a": 4.094, "b": 12.367, "c": 3.146}, "sites": [["V", "4i", 0, 0.3385, 0], ["Mn", "2c", 0.5, 0, 0.5], ["Mn", "4j", 0, 0.1666, 0.5], ["Si", "2a", 0, 0, 0]], "relaxed_in": "r²SCAN", "starting_structure": "a calculated one from the Alexandria database"}, "values": {"unscreened_plasma_energy_of_free_electrons_eV": 3.39, "least_unscreened_plasma_energy_over_polarisations_eV": 2.69, "polarisation_of_plasmon_and_onset": "along c", "lowest_plasmon_eV": 17.87, "interband_onset_eV": null, "reflectance_percent": {"450 nm": 51, "550 nm": 49, "633 nm": 51, "650 nm": 51}, "permittivity_at_633_nm": {"ε1": 8.2, "ε2": 22}, "dip_in_reflectance": {"wavelength_nm": 550, "reflectance_percent": 49}, "interband_ε2": {"0.5 eV": 25, "0.75 eV": 27, "1 eV": 26, "1.25 eV": 24, "1.5 eV": 22, "2 eV": 21, "3 eV": 20, "5 eV": 11}, "colour_CIELAB": {"L*": 76, "a*": 1, "b*": -1, "C*": 2}, "sunlight_absorbed_by_an_opaque_piece_percent": 48, "daylight_through_a_10_nm_film_percent": 21, "width_of_hyperbolic_range_eV": 0.0, "absorption_of_a_small_sphere_in_water_um2_per_um3": {"400 to 700 nm": 10, "700 to 1350 nm": 4.4}, "mean_interband_ε2_from_800_to_2500_nm": 25}, "ground_state": {"method": "r²SCAN", "program": "dft", "energy_above_hull_meV_per_atom": 38, "magnetic_order": "ferrimagnetic"}, "notes_on_the_results": {"notes": ["The free electrons' plasma energy is 3.39 eV (2.9 along a, 2.7 along b and 4.3 along c). The plasmon is given for light polarised along c, where the crystal conducts best. That polarisation's ε₁ first rises through zero at 0.90 eV, but with an ε₂ of 28 that is too damped to count as a plasmon. The lowest zero that is sharp, or has little loss, is the plasmon at 17.87 eV.", "For light polarised along c, the ε₂ of the transitions between bands is already over 1 at 0.3 eV, the lowest energy that is looked at, so no onset is given. A clear window, in which it stays under 1 just above the plasmon, is looked for only where the plasmon lies under 5 eV.", "The absorption of a small sphere of it in water has no strong, clear peak between 0.5 and 5 eV, but rises to 49 μm² per μm³ by 5 eV. The sphere's plasmon needs ε₁ near −3.5 and a small ε₂.", "From 0.43 eV to 0.89 eV, ε₁ is negative for one polarisation and positive for another, and that is the widest of several such stretches. But to count as hyperbolic it has to be larger in size than ε₂ in both, and no such range is 0.05 eV wide. Within that stretch it comes nearest at 0.61 eV, where ε is 8.8 + 28i along a, 14 + 32i along b and −16 + 36i along c."]}, "run_times": {"this_property": ["r²SCAN single point with independent-particle optics (6 atoms, 1,080 k-points, 540-point k-mesh for the optics, 93 bands, k·p interpolation between the k-points, spin-polarised): 92 s on 4 vCPUs (AMD EPYC)."]}}